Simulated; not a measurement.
{"formula": "CuCoSe4", "space_group": "P2/m", "property": "relaxed structure and formation energy", "method": {"name": "r²SCAN", "program": "dft", "known_error": "On compounds other than oxides and halides in our tests, it missed measured formation enthalpies by 0.06 eV per atom and volumes by 1.6% on average. Its competing phases and elements may have used any of our builds. Put on one zero, their energies agreed within 0.13 meV per atom in nine of ten, but about one magnetic run in fifty ended in another state."}, "notes": ["A learned potential took the relaxation's first steps, and DFT finished it. No distortion of lower symmetry was looked for, except any that an order of spins or orbitals brings, so the crystal may be unstable against one.", "The hull is built from a list of measured and predicted phases of these elements, in the same method. Most of those were relaxed by a learned potential and then loosely by DFT, which in a few left the potential's cell as it was.", "In our tests the cohesive energies of 22 transition metals missed by 0.4 eV per atom on average, and a compound carries its elements' errors in proportion.", "The states at the Fermi level are averaged over about 0.1 eV.", "A label such as Se1 counts that element's sites, in the structure's order.", "The formation energy is relative to fcc Cu, ferromagnetic fcc Co (lower in r²SCAN than its usual form) and trigonal Se.", "r²SCAN puts Cu's and Ag's filled d levels too high, so such a compound's gap is typically 0.6 to 1.1 eV too narrow, and can close."], "values": {"formation_energy_eV_per_atom": -0.232, "energy_above_hull_meV_per_atom": 13, "cohesive_energy_eV_per_atom": 3.35, "band_gap_eV": 0.0, "states_at_fermi_level_per_eV_per_atom": 0.16, "unenhanced_sommerfeld_coefficient_mJ_per_K2_per_mol_of_atoms": 0.37, "density_g_per_cm3": 6.24, "volume_Å3_per_atom": 19.43, "magnetic_order": "none", "dimensions_of_bonding": 3, "is_polar": false, "nearest_neighbours_Å": {"Cu–Se": 2.36, "Co–Se": 2.37}, "neighbours": {"Cu": "6 Se (4 at 2.36 and 2 at 2.93 Å)", "Co": "6 Se (2 at 2.37 and 4 at 2.40 Å) [CoSe₆ octahedron, angles 84 to 96°]", "Se1": "2 Co at 2.40 Å, 1 Se at 2.47 Å and 1 Cu at 2.93 Å", "Se2": "2 Cu at 2.36 Å and 1 Co at 2.37 Å"}, "shortest_distances_of_other_pairs_Å": {"Cu–Cu": 3.56, "Co–Co": 3.56, "Cu–Co": 3.8}, "lowest_mixture_of_other_formulas": [{"formula": "CuCo2Se4", "space_group": "Fd-3m", "share_of_atoms": 0.583, "formation_energy_eV_per_atom": -0.361, "structure_is_by_analogy": true}, {"formula": "Se", "share_of_atoms": 0.25}, {"formula": "CuSe", "space_group": "P-3m1", "share_of_atoms": 0.167, "formation_energy_eV_per_atom": -0.203, "structure_is_from": "our own calculations"}], "energy_above_that_mixture_meV_per_atom": 13}, "structure": {"cell": {"a": 4.883, "b": 3.558, "c": 6.715, "beta": 92.64}, "sites": [["Cu", "1a", 0, 0, 0], ["Co", "1f", 0, 0.5, 0.5], ["Se", "2m", 0.2878, 0, 0.3927], ["Se", "2n", 0.2021, 0.5, 0.8277]], "relaxed_in": "r²SCAN", "before_relaxation": {"source": "a guess, made by putting other elements into a known structure and scaling its cell", "space_group": "P2/m", "cell": {"a": 4.887, "b": 3.646, "c": 6.817, "beta": 91.59}, "sites": [["Cu", "1a", 0, 0, 0], ["Co", "1f", 0, 0.5, 0.5], ["Se", "2m", 0.3003, 0, 0.3879], ["Se", "2n", 0.2019, 0.5, 0.8354]]}}, "notes_on_the_results": {"notes": ["Through its 6 Se, Cu shares edges with 2 Cu and 4 Co. Through its 6 Se, Co shares edges with 4 Cu and 2 Co.", "Another structure of this formula, one built by analogy with a form of CuMnSe₄, in space group P2_1/c, lies 5 meV per atom above the crystal, which counts as a tie, and its volume is about 8% smaller.", "No lower state came from starting with parallel or opposed spins.", "It has no gap, as the valence and conduction bands overlap, by at least 0.27 eV."]}, "run_times": {"relaxation_and_ground_state": ["The learned potential PET-OMat, first guess at the structure, which DFT may not use (6 atoms): 11 s on 4 vCPUs (AMD EPYC).", "r²SCAN single point, 11 runs (6 atoms): from 8 s (80 k-points, spin-polarised) to 54 s (336 k-points, spin-polarised, light settings) on 4 vCPUs, summing to 5.0 min.", "r²SCAN single point, 7 runs (12 atoms, spin-polarised, light settings): from 12 s (168 k-points) to 21 s (180 k-points) on 16 vCPUs (AMD EPYC), summing to 1.9 min.", "r²SCAN relaxation (6 atoms, 336 k-points, 7 steps): 10 s on 16 vCPUs (AMD EPYC).", "r²SCAN single point with band energies, 2 runs (6 atoms, 400 k-points): 9 s (bands at 514 k-points) and 16 s (bands at 1,782 k-points) on 16 vCPUs (AMD EPYC).", "r²SCAN single point with band energies, 2 runs (6 atoms, 400 k-points, bands at 25 k-points): 28 to 32 s each on 4 vCPUs (Intel Xeon).", "Together these used 64 vCPU-minutes."]}}